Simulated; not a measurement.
{"series": "The ions of YH₃₋ₙ(OH)ₙ, in the gas", "what_changes": "the number of H ligands that OH replaces, n", "about": "These values are gathered from the members' own records, and the series may have further members that aren't given here. A pair of members is compared in the methods that have both. The methods disagree on it if two put it in opposite orders, each by more than any stated margin, and it's otherwise too close to tell if one is within that margin. Signs are counted likewise. A percentage is null where the mean size is within the margin. Agreement between methods doesn't show that they're right.", "quantities": [{"quantity": "the vertical ionisation energy, in eV", "methods_and_checks": ["Single points in PySCF, in a triple-zeta basis with diffuse functions (quadruple zeta for CCSD(T)), on ωB97X-D3(BJ) structures, with a shared spin–orbit shift and, unless the value is vertical, zero-point energy. A member may never have been made. The check that follows covers only the members that are marked as within it. On 24 measured vertical ionisation energies of transition metals' compounds (d⁰ and d¹⁰ halides and oxides, metallocenes and two carbonyls), ωB97M-V is off by a mean of 0.22 eV (2.3%), which passes the limit of 5% that was set beforehand, as do its trends."], "members": [{"member": "YH3", "ωB97M-V": 9.6, "PBE0-D3(BJ)": 9.22, "r²SCAN-D4": 9.03, "B2GP-PLYP-D3(BJ)": 9.44, "CCSD(T)": 9.58}, {"member": "YH2(OH)", "ωB97M-V": 9.15, "PBE0-D3(BJ)": 8.78, "r²SCAN-D4": 8.57, "B2GP-PLYP-D3(BJ)": 8.97, "CCSD(T)": 9.15}, {"member": "Y(OH)3", "ωB97M-V": 10.56, "PBE0-D3(BJ)": 9.93, "r²SCAN-D4": 9.5, "B2GP-PLYP-D3(BJ)": 10.36, "CCSD(T)": 10.7}], "agreement": {"margin": 0.05, "all methods": {"on_each_member's_sign": {"agree": 3, "disagree": 0}, "on_each_pair's_order": {"agree": 3, "disagree": 0}}, "PBE0-D3(BJ) against ωB97M-V": {"on_each_member's_sign": {"agree": 3, "disagree": 0}, "on_each_pair's_order": {"agree": 3, "disagree": 0}, "mean_difference": -0.46, "mean_absolute_difference_as_percent_of_the_mean_size": 4.7, "mean_absolute_difference_in_changes_between_members_as_percent_of_their_mean_size": 18.4}, "r²SCAN-D4 against ωB97M-V": {"on_each_member's_sign": {"agree": 3, "disagree": 0}, "on_each_pair's_order": {"agree": 3, "disagree": 0}, "mean_difference": -0.737, "mean_absolute_difference_as_percent_of_the_mean_size": 7.5, "mean_absolute_difference_in_changes_between_members_as_percent_of_their_mean_size": 34.8}, "B2GP-PLYP-D3(BJ) against ωB97M-V": {"on_each_member's_sign": {"agree": 3, "disagree": 0}, "on_each_pair's_order": {"agree": 3, "disagree": 0}, "mean_difference": -0.18, "mean_absolute_difference_as_percent_of_the_mean_size": 1.8, "mean_absolute_difference_in_changes_between_members_as_percent_of_their_mean_size": 2.8}, "CCSD(T) against ωB97M-V": {"on_each_member's_sign": {"agree": 3, "disagree": 0}, "on_each_pair's_order": {"agree": 3, "disagree": 0}, "mean_difference": 0.04, "mean_absolute_difference_as_percent_of_the_mean_size": 0.5, "mean_absolute_difference_in_changes_between_members_as_percent_of_their_mean_size": 11.3}}}, {"quantity": "the adiabatic ionisation energy, in eV", "methods_and_checks": ["Single points in PySCF, in a triple-zeta basis with diffuse functions (quadruple zeta for CCSD(T)), on ωB97X-D3(BJ) structures, with a shared spin–orbit shift and, unless the value is vertical, zero-point energy. A member may never have been made. Each ion has the lowest form that any start reached. Other isomers weren't searched for, and may lie lower. The check that follows covers only the members that are marked as within it. On 23 measured adiabatic ionisation energies of transition metals' compounds (small oxides, carbonyls, Cp compounds and three monofluorides), ωB97M-V is off by a mean of 0.22 eV (2.9%), which passes the limit of 5% that was set beforehand, as do its trends."], "members": [{"member": "YH3", "note": "YH3⁺ has 1 new H–H contact at a bonding distance (0.78 Å). So this value isn't comparable with an intact ion's.", "ωB97M-V": 7.47, "PBE0-D3(BJ)": 7.31, "r²SCAN-D4": 7.27, "B2GP-PLYP-D3(BJ)": 7.4, "CCSD(T)": 7.56}, {"member": "YH2(OH)", "note": "YH2(OH)⁺ has 1 new H–H contact at a bonding distance (0.75 Å). So this value isn't comparable with an intact ion's.", "ωB97M-V": 7.16, "PBE0-D3(BJ)": 6.98, "r²SCAN-D4": 6.89, "B2GP-PLYP-D3(BJ)": 6.96, "CCSD(T)": 7.1}, {"member": "Y(OH)3", "ωB97M-V": 9.7, "PBE0-D3(BJ)": 9.45, "r²SCAN-D4": 9.26, "B2GP-PLYP-D3(BJ)": 9.78, "CCSD(T)": 9.9}], "agreement": {"margin": 0.05, "all methods": {"on_each_member's_sign": {"agree": 3, "disagree": 0}, "on_each_pair's_order": {"agree": 3, "disagree": 0}}, "PBE0-D3(BJ) against ωB97M-V": {"on_each_member's_sign": {"agree": 3, "disagree": 0}, "on_each_pair's_order": {"agree": 3, "disagree": 0}, "mean_difference": -0.197, "mean_absolute_difference_as_percent_of_the_mean_size": 2.4, "mean_absolute_difference_in_changes_between_members_as_percent_of_their_mean_size": 3.5}, "r²SCAN-D4 against ωB97M-V": {"on_each_member's_sign": {"agree": 3, "disagree": 0}, "on_each_pair's_order": {"agree": 3, "disagree": 0}, "mean_difference": -0.303, "mean_absolute_difference_as_percent_of_the_mean_size": 3.7, "mean_absolute_difference_in_changes_between_members_as_percent_of_their_mean_size": 9.4}, "B2GP-PLYP-D3(BJ) against ωB97M-V": {"on_each_member's_sign": {"agree": 3, "disagree": 0}, "on_each_pair's_order": {"agree": 3, "disagree": 0}, "mean_difference": -0.0633, "mean_absolute_difference_as_percent_of_the_mean_size": 1.4, "mean_absolute_difference_in_changes_between_members_as_percent_of_their_mean_size": 11.0}, "CCSD(T) against ωB97M-V": {"on_each_member's_sign": {"agree": 3, "disagree": 0}, "on_each_pair's_order": {"agree": 3, "disagree": 0}, "mean_difference": 0.0767, "mean_absolute_difference_as_percent_of_the_mean_size": 1.4, "mean_absolute_difference_in_changes_between_members_as_percent_of_their_mean_size": 10.2}}}, {"quantity": "the adiabatic electron affinity, in eV", "methods_and_checks": ["Single points in PySCF, in a triple-zeta basis with diffuse functions (quadruple zeta for CCSD(T)), on ωB97X-D3(BJ) structures, with a shared spin–orbit shift and, unless the value is vertical, zero-point energy. A member may never have been made. Each ion has the lowest form that any start reached. Other isomers weren't searched for, and may lie lower. The check that follows covers only the members that are marked as within it. On 36 measured adiabatic electron affinities of transition metals' compounds (mostly oxides and carbonyls, with only two halides), ωB97M-V is off by a mean of 0.20 eV (9.8%), which passes the limit of 12% that was set beforehand, as do its trends."], "members": [{"member": "YH3", "ωB97M-V": 0.72, "PBE0-D3(BJ)": 0.9, "r²SCAN-D4": 0.97, "B2GP-PLYP-D3(BJ)": 0.84, "CCSD(T)": 0.89}, {"member": "YH2(OH)", "ωB97M-V": 0.53, "PBE0-D3(BJ)": 0.73, "r²SCAN-D4": 0.78, "B2GP-PLYP-D3(BJ)": 0.66, "CCSD(T)": 0.7}, {"member": "Y(OH)3", "note": "Y(OH)3⁻ keeps 1 imaginary mode, of up to 72i cm⁻¹, which pushing the atoms that way didn't remove.", "ωB97M-V": 0.21, "PBE0-D3(BJ)": 0.39, "r²SCAN-D4": 0.41, "B2GP-PLYP-D3(BJ)": 0.34, "CCSD(T)": 0.38}], "agreement": {"margin": 0.05, "all methods": {"on_each_member's_sign": {"agree": 3, "disagree": 0}, "on_each_pair's_order": {"agree": 3, "disagree": 0}}, "PBE0-D3(BJ) against ωB97M-V": {"on_each_member's_sign": {"agree": 3, "disagree": 0}, "on_each_pair's_order": {"agree": 3, "disagree": 0}, "mean_difference": 0.187, "mean_absolute_difference_as_percent_of_the_mean_size": 38.4, "mean_absolute_difference_in_changes_between_members_as_percent_of_their_mean_size": 3.9}, "r²SCAN-D4 against ωB97M-V": {"on_each_member's_sign": {"agree": 3, "disagree": 0}, "on_each_pair's_order": {"agree": 3, "disagree": 0}, "mean_difference": 0.233, "mean_absolute_difference_as_percent_of_the_mean_size": 47.9, "mean_absolute_difference_in_changes_between_members_as_percent_of_their_mean_size": 9.8}, "B2GP-PLYP-D3(BJ) against ωB97M-V": {"on_each_member's_sign": {"agree": 3, "disagree": 0}, "on_each_pair's_order": {"agree": 3, "disagree": 0}, "mean_difference": 0.127, "mean_absolute_difference_as_percent_of_the_mean_size": 26.0, "mean_absolute_difference_in_changes_between_members_as_percent_of_their_mean_size": 2.0}, "CCSD(T) against ωB97M-V": {"on_each_member's_sign": {"agree": 3, "disagree": 0}, "on_each_pair's_order": {"agree": 3, "disagree": 0}, "mean_difference": 0.17, "mean_absolute_difference_as_percent_of_the_mean_size": 34.9, "mean_absolute_difference_in_changes_between_members_as_percent_of_their_mean_size": 0.0}}}, {"quantity": "the peak of the total cross section for ionisation by electrons, in Å²", "methods_and_checks": ["The binary-encounter-Bethe (BEB) model, on PySCF's Hartree–Fock orbitals with its threshold moved to DFT's ionisation energy, or on G₀W₀'s levels from ωB97X-D3(BJ). Both have core potentials beyond Ne. On 1 measured peak cross section of a transition metal's compound, BEB on Hartree–Fock's levels is off by 0.30 Å² (2.0%), but that is too few to judge."], "members": [{"member": "YH3", "BEB on Hartree–Fock's levels": 6.95, "BEB on G₀W₀'s levels": 7.14}, {"member": "YH2(OH)", "BEB on Hartree–Fock's levels": 7.49, "BEB on G₀W₀'s levels": 8.24}, {"member": "Y(OH)3", "BEB on Hartree–Fock's levels": 9.85, "BEB on G₀W₀'s levels": 11.2}], "agreement": {"BEB on G₀W₀'s levels against BEB on Hartree–Fock's levels": {"on_each_member's_sign": {"agree": 3, "disagree": 0}, "on_each_pair's_order": {"agree": 3, "disagree": 0}, "mean_difference": 0.763, "mean_absolute_difference_as_percent_of_the_mean_size": 9.4, "mean_absolute_difference_in_changes_between_members_as_percent_of_their_mean_size": 40.0}}}, {"quantity": "the mean static electronic polarisability, in Å³", "methods_and_checks": ["ωB97M-V without its VV10 term, in PySCF, with all electrons in x2c-TZVPPall and diffuse functions. The polarisability is the electronic part alone, from the dipole in small static fields. The check that follows covers only the members that are marked as within it. On 16 measured polarisabilities (of hydrides, halides, three metallocenes and OsO4), ωB97M-V is off by a mean of 0.31 Å³ (3.6%), which passes the limit of 6% that was set beforehand, as do its trends."], "members": [{"member": "YH3", "ωB97M-V": 7.7}, {"member": "YH2(OH)", "ωB97M-V": 7.78}, {"member": "Y(OH)3", "ωB97M-V": 7.29}]}]}